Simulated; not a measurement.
{"reaction": "[Sc(SO₄)(H₂O)₅]⁺ + SO₄²⁻ ⇌ [Sc(SO₄)₂(H₂O)₄]⁻ + H₂O", "what": "Binding of SO₄²⁻, to give Sc(III) with 2 × sulfate, at a net charge of −1", "ligand": {"name": "sulfate", "as_a_neutral_molecule": "H₂SO₄", "SMILES_without_its_movable_protons,_and_with_its_donors_numbered": "[O-:1]S([O-:2])(=[O:3])=[O:4]"}, "about": "An equilibrium in water at 25 °C and infinite dilution, of the sort that decides what wet etches, cleans and polishes dissolve and keep in solution. A complex here has one central atom, and is given in its lowest form found, with whatever number of bound waters that has. Ions and ligands are crossed to fill series, so many of these species would really precipitate, polymerise or react further, or form too slowly to be seen, and none of that is considered.", "series": ["Binding of SO₄²⁻, to give M(III) with 2 × sulfate, at a net charge of −1", "Binding of L, with a charge of −2, to give Sc(III) with 2 × L, at a net charge of −1", "Binding of SO₄²⁻, to give Sc(III) with n × sulfate, at a net charge of +3 − 2n"], "method": {"solvent": "There are two models of the water, both inside a continuum. The fuller one gives each solute 12 explicit outer waters, beyond any that are bound to its centre. The other has no outer waters. The continuum has no hydrogen bonds, and hydrates small or highly charged ions too weakly, so without outer waters a reaction that neutralises charge is often too favourable by many powers of ten.", "structures": "The learned potential OrbMol-v2, with a cheap continuum and corrections from DFT, searched the number of bound waters, the donors, the protons' places, the shape and the conformation. The lowest forms were then relaxed in B3LYP-D4 by PySCF, in C-PCM water with SMD's radii, with def2-SVP on H to F, def2-TZVP on heavier atoms (less the main groups' f functions), and diffuse functions on N, chalcogens and halogens. They were ranked by their free energy in ωB97M-V, the main method, less 8 kJ/mol for each bound water, which is our estimate of its gain from outer waters. The lowest was given outer waters, as were any close second and any likely form with one or two more bound waters, which may last only among outer ones. The lowest of those was then taken, by that method and the potential's vibrations, or by DFT's own where those were in doubt. It's used in every method. The model with no outer waters uses the form from which that cluster was begun, which needn't be its own lowest. Except under its clusters, a species is described below as it is with no outer waters.", "outer_waters": "The learned potential searched about 250 arrangements of the outer waters on that form, and B3LYP-D4 relaxed the whole of the likeliest cluster in which the solute keeps its protons and ligands. Its vibrations are from one-sided differences of DFT's forces, less the potential's estimate of their anharmonic error. A solute X has the chemical potential of X(H₂O)₁₂, less that of (H₂O)₁₂ at a twelfth of the liquid's concentration. One minimum so stands for the liquid's many arrangements. Bound waters may come off as it relaxes, which leaves more than 12 outer ones, and those further ones are subtracted at water's own chemical potential. The solute's conformation isn't searched again among the waters, so it may keep an inner hydrogen bond that they would really open. A free ligand, or an ion with only water's ligands, usually has the mean of two or three independent searches. Any CCSD(T) value with outer waters is ωB97M-V's, plus what CCSD(T) changes in the reaction without them, in which each proton is for this counted as H₃O⁺ less H₂O. There is none if a species has another form among the waters.", "free_energies": "All methods share the terms for nuclear motion: a rigid rotor with B3LYP-D4's unscaled harmonic vibrations, from differences of its forces, with Grimme's free-rotor entropy for modes under about 100 cm⁻¹. Small imaginary wavenumbers, which waters' nearly free turns often give, count as real. The terms include the spin's multiplicity and the symmetry number, which for a complex and its clusters is that of its donors on the nearest ideal polyhedron, halved if it's chiral and its ligand isn't. A linear complex has the whole molecule's, if that is larger. Other forms, conformers and orbital degeneracy aren't counted. Solutes are at 1 mol/L, and water is the pure liquid.", "energies": "Final energies are single points by PySCF, in the def2-TZVPD basis with density fitting, in SMD's continuum of water at 25 °C, with SMD18's radii for Br and I and at least 2 Å for each metal. Elements past Kr have def2's scalar-relativistic core potentials, and there is no other relativity, no spin–orbit coupling and no counterpoise correction. The second continuum is C-PCM, with 1.2 times the van der Waals radii (1.32 Å for H, and at least 2.4 Å for metals) and no surface tensions. The values in a vacuum are on the same structures. There most ions with two or more negative charges don't bind their last electrons, which only the basis holds in.", "water": "With outer waters, a water molecule's chemical potential is the step from (H₂O)₁₂ to (H₂O)₁₃, by the means of about 16 searches of each. Without them, it's that of one molecule in the continuum, at 55.34 mol/L.", "properties": "Charges, spins and Wiberg's bond orders are of ωB97M-V's orbitals in SMD, in intrinsic atomic orbitals that are built on the free atoms' Hartree–Fock orbitals. The frontier levels are that calculation's too, where the lowest empty one is often a diffuse state, and the dipole is about the centre of mass.", "tests": "Of 464 species that were searched again with twice the starts, 13 came out over 14 kJ/mol lower with outer waters, which is 2.5 powers of ten in a constant, and 13 as much higher. The largest fall was 25 kJ/mol. Of 925 searches of outer waters on ions that had several, 1 ended over 25 kJ/mol above their middle one, or the lower of two. Such a stray is left out, but wouldn't be noticed in a complex with a ligand, which nearly always has only one. In 189 reactions with no outer waters, ωB97M-V/def2-QZVPPD was 2.9 kJ/mol from the main method on average (4.2% of their free energies' mean size). In 189 reactions with no outer waters, ωB97M-V by Psi4 was 0.9 kJ/mol from the main method on average (1.3% of their free energies' mean size).", "runs": "The runs below include those on rival forms, whose warnings needn't apply to the forms that are used."}, "results": [{"model": "with 12 outer waters", "equation": "[Sc(SO₄)(H₂O)₅]⁺ + SO₄²⁻ ⇌ [Sc(SO₄)₂(H₂O)₄]⁻ + H₂O", "known_error": "Against 553 binding constants that were measured, or follow from measured constants, ωB97M-V's values with 12 outer waters were 2.5 powers of ten off on average (50% of their mean size), with a mean error of +1.8. The other methods' average misses were: PBE0-D3(BJ) 3.3, r²SCAN-D4 2.9, CCSD(T) 2.5 (on 131). Between like-charged cases that differ only in the ion or the ligand, the 2741 changes were off by 67% of their measured mean size, and 92% of the 1754 of a power of ten or more had the right sign. Within one oxidation state, the 2708 changes were off by 67% of their measured mean size, and 92% of the 1736 of a power of ten or more had the right sign. The check of ωB97M-V, whose marks were 2 powers of ten, 50% and 85%, was missed. For the 270 with a ligand that we class, like this one, as binding by one donor, the mean error was +0.3, with a standard deviation of 1.9. For the 7 with this case's charges, the mean error was +0.3, with a standard deviation of 2.8. For the 7 with this ion, the mean error was +0.7, with a standard deviation of 2.4. For the 24 with this ligand, the mean error was +0.9, with a standard deviation of 1.7.", "scatter": "Independent searches of one solute's outer waters scatter by about 6 kJ/mol, which here is a standard deviation of about 1.5 in the value.", "log₁₀ K of binding": {"ωB97M-V": 3.4, "PBE0-D3(BJ)": 3.8, "r²SCAN-D4": 3.8}, "agreement": "The 3 methods agree in sign, and span 0.4, or 12% of ωB97M-V's value. They share the structures and the model of the water, whose errors aren't in that spread."}, {"model": "with no outer waters", "equation": "[Sc(SO₄)(H₂O)₅]⁺ + SO₄²⁻ ⇌ [Sc(SO₄)₂(H₂O)₄]⁻ + H₂O", "known_error": "Against 553 binding constants that were measured, or follow from measured constants, ωB97M-V's values with no outer waters were 9.3 powers of ten off on average (185% of their mean size), with a mean error of +9.3. The other methods' average misses were: PBE0-D3(BJ) 10.0, r²SCAN-D4 10.1, LC-ωPBE-D3(BJ) 10.4, CCSD(T) 9.1 (on 188). Between like-charged cases that differ only in the ion or the ligand, the 2741 changes were off by 121% of their measured mean size, and 93% of the 1754 of a power of ten or more had the right sign. Within one oxidation state, the 2708 changes were off by 120% of their measured mean size, and 93% of the 1736 of a power of ten or more had the right sign. The check of ωB97M-V, whose marks were 2 powers of ten, 50% and 85%, was missed. For the 270 with a ligand that we class, like this one, as binding by one donor, the mean error was +6.9, with a standard deviation of 5.1. For the 7 with this case's charges, the mean error was +9.1, with a standard deviation of 3.3. For the 7 with this ion, the mean error was +13.3, with a standard deviation of 3.9. For the 24 with this ligand, the mean error was +8.6, with a standard deviation of 3.5.", "log₁₀ K of binding": {"ωB97M-V": 11.5, "PBE0-D3(BJ)": 12.6, "r²SCAN-D4": 13.2, "LC-ωPBE-D3(BJ)": 11.5}, "agreement": "The 4 methods agree in sign, and span 1.7, or 15% of ωB97M-V's value. They share the structures and the model of the water, whose errors aren't in that spread.", "in_another_continuum": {"ωB97M-V in C-PCM": 19.1}}], "free_energy's_parts_kJ_per_mol": {"ωB97M-V energy in a vacuum": -1139.6, "ωB97M-V SMD solvation": 1049.6, "B3LYP-D4 nuclear motion, with spin and symmetry": 24.5, "total with no outer waters": -65.5, "ωB97M-V change to the model with outer waters": 46.0, "total with 12 outer waters": -19.5}, "species": [{"species": "[Sc(SO₄)(H₂O)₅]⁺", "spin": "singlet", "coordination_number": 7, "shape": "pentagonal bipyramidal", "opposite_each_other": ["H₂O and H₂O"], "bonds_to_the_centre": [{"donor": "sulfuryl O of SO₄", "B3LYP-D4_lengths_Å": [2.145, 2.146], "ωB97M-V_bond_orders": [0.44, 0.44]}, {"donor": "H₂O", "B3LYP-D4_lengths_Å": [2.166, 2.167, 2.202, 2.203, 2.223], "ωB97M-V_bond_orders": [0.36, 0.36, 0.34, 0.34, 0.32]}], "ωB97M-V_charges_e": {"Sc": 1.43, "SO₄": -1.42, "H₂O, on average": 0.2}, "most_positive_proton": {"on": "O", "ωB97M-V_charge_e": 0.447, "B3LYP-D4_bond_length_Å": 0.971}, "ωB97M-V_levels_eV": {"highest filled": -10.399, "lowest empty": 0.363}, "ωB97M-V_dipole_D": 30.63, "ωB97M-V_SMD_solvation_energy_kJ_per_mol": -580.6, "B3LYP-D4_zero_point_energy_kJ_per_mol": 367.3, "symmetry_number": 2, "searched": {"relaxations by the learned potential": 220, "constitutions ranked by DFT": 28, "forms that DFT began to relax": 9}, "other_forms": [{"form": "[Sc(SO₄)(H₂O)₆]⁺", "spin": "singlet", "shape": "capped trigonal prismatic", "donors": {"sulfuryl O of SO₄": 1, "H₂O": 6}, "free_energy_above_it_with_no_outer_waters_kJ_per_mol": {"ωB97M-V": 16.1, "PBE0-D3(BJ)": 13.7, "r²SCAN-D4": 12.5, "LC-ωPBE-D3(BJ)": 18.7}}, {"form": "[Sc(SO₄)(H₂O)₇]⁺", "spin": "singlet", "shape": "square antiprismatic", "donors": {"sulfuryl O of SO₄": 1, "H₂O": 7}, "free_energy_above_it_with_no_outer_waters_kJ_per_mol": {"ωB97M-V": 27.9, "PBE0-D3(BJ)": 32.1, "r²SCAN-D4": 23.9, "LC-ωPBE-D3(BJ)": 37.4}}], "forms_compared_with_outer_waters": {"about": "Each is from its own search, and as DFT left it. Their free energies are by ωB97M-V and the learned potential's vibrations, and are unsure by about 10 kJ/mol. ", "forms": [{"form": "[Sc(SO₄)(H₂O)₅]⁺", "spin": "singlet", "shape": "pentagonal bipyramidal", "donors": {"sulfuryl O of SO₄": 2, "H₂O": 5}, "free_energy_kJ_per_mol": 0}, {"form": "[Sc(SO₄)(H₂O)₇]⁺", "spin": "singlet", "shape": "dodecahedral", "donors": {"sulfuryl O of SO₄": 1, "H₂O": 7}, "free_energy_kJ_per_mol": 2}]}, "its_clusters_with_outer_waters": [{"hydrogen_bonds_given_to_the_outer_waters": 8, "hydrogen_bonds_taken_from_them": 4, "ωB97M-V_charge_on_them_e": 0.53, "B3LYP-D4_bonds_to_the_centre_Å": {"sulfuryl O of SO₄": [2.202, 2.209], "H₂O": [2.106, 2.182, 2.189, 2.203, 2.216]}, "ωB97M-V_chemical_potential_less_that_with_no_outer_waters_kJ_per_mol": -32.7}]}, {"species": "SO₄²⁻", "spin": "singlet", "ωB97M-V_most_negative_donor's_charge_e": -1.14, "ωB97M-V_levels_eV": {"highest filled": -9.054, "lowest empty": 1.174}, "ωB97M-V_dipole_D": 0.01, "ωB97M-V_SMD_solvation_energy_kJ_per_mol": -984.4, "B3LYP-D4_zero_point_energy_kJ_per_mol": 39.5, "symmetry_number": 12, "searched": {"relaxations by the learned potential": 176, "constitutions ranked by DFT": 1, "forms that DFT began to relax": 1}, "its_clusters_with_outer_waters": [{"hydrogen_bonds_given_to_the_outer_waters": 0, "hydrogen_bonds_taken_from_them": 10, "ωB97M-V_charge_on_them_e": -0.57, "ωB97M-V_chemical_potential_less_that_with_no_outer_waters_kJ_per_mol": -30.4}, {"hydrogen_bonds_given_to_the_outer_waters": 0, "hydrogen_bonds_taken_from_them": 9, "ωB97M-V_charge_on_them_e": -0.55, "ωB97M-V_chemical_potential_less_that_with_no_outer_waters_kJ_per_mol": -24.2}, {"hydrogen_bonds_given_to_the_outer_waters": 0, "hydrogen_bonds_taken_from_them": 10, "ωB97M-V_charge_on_them_e": -0.57, "ωB97M-V_chemical_potential_less_that_with_no_outer_waters_kJ_per_mol": -30.1}]}, {"species": "[Sc(SO₄)₂(H₂O)₄]⁻", "spin": "singlet", "coordination_number": 7, "shape": "pentagonal bipyramidal", "opposite_each_other": ["H₂O and sulfuryl O of SO₄"], "bonds_to_the_centre": [{"donor": "sulfuryl O of SO₄", "B3LYP-D4_lengths_Å": [2.048, 2.167, 2.168], "ωB97M-V_bond_orders": [0.55, 0.42, 0.41]}, {"donor": "H₂O", "B3LYP-D4_lengths_Å": [2.193, 2.213, 2.243, 2.257], "ωB97M-V_bond_orders": [0.32, 0.33, 0.31, 0.3]}], "ωB97M-V_charges_e": {"Sc": 1.36, "SO₄, on average": -1.46, "H₂O, on average": 0.14}, "most_positive_proton": {"on": "O", "ωB97M-V_charge_e": 0.443, "B3LYP-D4_bond_length_Å": 0.971}, "ωB97M-V_levels_eV": {"highest filled": -10.059, "lowest empty": 0.528}, "ωB97M-V_dipole_D": 24.58, "ωB97M-V_SMD_solvation_energy_kJ_per_mol": -484.6, "B3LYP-D4_zero_point_energy_kJ_per_mol": 352.4, "symmetry_number": 1, "searched": {"relaxations by the learned potential": 308, "constitutions ranked by DFT": 32, "forms that DFT began to relax": 9}, "other_forms": [{"form": "[Sc(SO₄)₂(H₂O)₃]⁻", "spin": "singlet", "shape": "pentagonal bipyramidal", "donors": {"sulfuryl O of SO₄": 4, "H₂O": 3}, "free_energy_above_it_with_no_outer_waters_kJ_per_mol": {"ωB97M-V": -8.8, "PBE0-D3(BJ)": -6.5, "r²SCAN-D4": -4.8, "LC-ωPBE-D3(BJ)": -11.9}}, {"form": "[Sc(SO₄)₂(H₂O)₄]⁻", "spin": "singlet", "shape": "octahedral", "donors": {"sulfuryl O of SO₄": 2, "H₂O": 4}, "free_energy_above_it_with_no_outer_waters_kJ_per_mol": {"ωB97M-V": 8.2, "PBE0-D3(BJ)": -0.1, "r²SCAN-D4": 5.9, "LC-ωPBE-D3(BJ)": 3.6}}], "B3LYP-D4_harmonic_wavenumbers_cm⁻¹": "30 46 50 61 90 113 127 136 148 154 156 178 186 200 225 232 244 250 259 272 282 304 344 358 372 378 390 402 442 450 500 526 535 569 571 580 586 597 606 626 647 858 895 906 931 934 995 1078 1122 1166 1188 1545 1570 1601 1611 3259 3281 3746 3756 3789 3794 3824 3841", "B3LYP-D4_atoms_Å": "Sc 0.000 0.000 0.000; O 0.474 -1.382 1.436; S -0.351 -2.320 2.327; O -1.286 -1.462 3.094; O -1.102 -3.216 1.416; O 0.563 -3.055 3.194; O 0.699 1.838 0.912; S 2.142 1.781 0.425; O 2.082 0.479 -0.363; O 2.438 2.905 -0.454; O 3.063 1.670 1.547; O 0.646 -1.261 -1.700; O -1.697 -1.407 -0.485; O -0.901 1.309 -1.512; O -1.633 0.606 1.413; H -1.301 2.153 -1.247; H -1.631 -2.202 0.109; H 1.389 -0.978 -2.255; H -1.656 -0.068 2.145; H -1.435 1.454 1.842; H -2.583 -1.041 -0.338; H -1.471 0.939 -2.206; H -0.010 -1.673 -2.283", "forms_compared_with_outer_waters": {"about": "Each is from its own search, and as DFT left it. Their free energies are by ωB97M-V and the learned potential's vibrations, and are unsure by about 10 kJ/mol. ", "forms": [{"form": "[Sc(SO₄)₂(H₂O)₄]⁻", "spin": "singlet", "shape": "pentagonal bipyramidal", "donors": {"sulfuryl O of SO₄": 3, "H₂O": 4}, "free_energy_kJ_per_mol": 0}, {"form": "[Sc(SO₄)₂(H₂O)₃]⁻", "spin": "singlet", "shape": "pentagonal bipyramidal", "donors": {"sulfuryl O of SO₄": 4, "H₂O": 3}, "free_energy_kJ_per_mol": 9}]}, "its_clusters_with_outer_waters": [{"hydrogen_bonds_given_to_the_outer_waters": 5, "hydrogen_bonds_taken_from_them": 11, "ωB97M-V_charge_on_them_e": -0.03, "B3LYP-D4_bonds_to_the_centre_Å": {"sulfuryl O of SO₄": [2.053, 2.18, 2.241], "H₂O": [2.166, 2.178, 2.24, 2.249]}, "ωB97M-V_chemical_potential_less_that_with_no_outer_waters_kJ_per_mol": -24.0}], "the_first_cluster's_B3LYP-D4_atoms_Å": "Sc 0.000 0.000 0.000; O 0.388 -1.096 1.692; S -0.424 -1.846 2.733; O -1.491 -0.935 3.210; O -1.009 -3.022 2.039; O 0.482 -2.236 3.810; O 0.747 1.795 1.113; S 2.185 1.706 0.656; O 2.109 0.494 -0.249; O 2.543 2.899 -0.123; O 3.090 1.479 1.775; O 0.803 -1.360 -1.588; O -1.535 -1.599 -0.380; O -0.694 1.211 -1.657; O -1.771 0.798 0.984; H -1.678 1.318 -1.792; H -1.511 -2.291 0.313; H 1.109 -0.815 -2.358; H -1.857 0.496 1.907; H -1.941 1.777 0.938; H -2.481 -1.296 -0.423; H -0.243 1.002 -2.513; H 0.062 -1.890 -1.925; O 0.013 3.911 -1.175; H -0.228 2.994 -1.431; H 0.859 3.786 -0.702; O -0.120 1.622 3.821; H 0.210 1.709 2.904; H -0.619 0.785 3.807; O 1.157 4.730 -3.560; H 0.540 4.568 -4.290; H 0.644 4.526 -2.742; O -2.369 3.336 0.378; H -2.830 2.928 -0.385; H -1.544 3.696 -0.010; O -3.590 -4.020 2.276; H -3.771 -4.492 1.449; H -2.649 -3.741 2.207; O 2.794 2.550 -2.946; H 2.766 2.629 -1.970; H 2.281 3.331 -3.260; O 0.956 -3.992 0.140; H 1.124 -3.172 -0.353; H 0.284 -3.735 0.802; O -4.093 -0.744 -0.359; H -4.743 -1.319 -0.792; H -4.208 -0.890 0.621; O -3.322 1.571 -1.640; H -3.694 0.776 -1.187; H -3.855 1.703 -2.438; O 2.937 -0.640 3.734; H 2.871 0.036 3.032; H 2.096 -1.134 3.704; O -4.196 -1.306 2.288; H -4.167 -2.291 2.265; H -3.310 -1.080 2.636; O 1.137 0.507 -3.504; H 1.796 1.241 -3.346; H 1.109 0.362 -4.461"}], "run_times": ["a search by a learned potential (OrbMol-v2, with a cheap continuum), with single points and forces by B3LYP-D4 in C-PCM water in PySCF, 2 runs (27 to 29 atoms): 715 to 892 s each on 16 vCPUs (AMD EPYC).", "relaxation of the likeliest forms by B3LYP-D4 in C-PCM water, in PySCF, 2 runs (27 to 29 atoms): 836 to 1,576 s each on 16 vCPUs (AMD EPYC).", "a search by a learned potential (OrbMol-v2, with a cheap continuum), with single points by B3LYP-D4 in C-PCM water in PySCF, 2 runs (3 to 5 atoms): 18 to 42 s each on 8 vCPUs (AMD EPYC).", "relaxation of the likeliest forms by B3LYP-D4 in C-PCM water, in PySCF, 2 runs (3 to 5 atoms): 17 to 28 s each on 4 vCPUs (AMD EPYC).", "vibrations by B3LYP-D4 in C-PCM water, in PySCF, 2 runs (3 to 5 atoms): 5 to 33 s each on 4 vCPUs (AMD EPYC).", "def2-TZVPD single points in PySCF, in four functionals in SMD water, and in ωB97M-V also in C-PCM and a vacuum, 5 runs (3 to 24 atoms): 11 to 1,602 s each on 4 vCPUs (AMD EPYC, Intel Xeon).", "def2-TZVPD single points in PySCF, in four functionals in SMD water, and in ωB97M-V also in C-PCM and a vacuum, 5 runs (20 to 29 atoms): 594 to 1,708 s each on 8 vCPUs (AMD EPYC, Intel Xeon).", "vibrations by B3LYP-D4 in C-PCM water, in PySCF, 6 runs (20 to 27 atoms): 513 to 1,415 s each on 16 vCPUs (AMD EPYC, Intel Xeon).", "a search of outer waters by a learned potential (OrbMol-v2, with a cheap continuum), 8 runs (41 to 63 atoms): 677 to 1,753 s each on 32 vCPUs (AMD EPYC).", "relaxation with outer waters by B3LYP-D4 in C-PCM water, in PySCF, 4 runs (41 to 57 atoms): 546 to 2,520 s each on 16 vCPUs (AMD EPYC, Intel Xeon).", "def2-TZVPD single points in PySCF, in three functionals in SMD water, 5 runs (56 to 63 atoms): 973 to 1,987 s each on 32 vCPUs (AMD EPYC).", "relaxation with outer waters by B3LYP-D4 in C-PCM water, in PySCF, 4 runs (56 to 63 atoms): 746 to 2,519 s each on 32 vCPUs (AMD EPYC).", "vibrations with outer waters by B3LYP-D4 in C-PCM water, in PySCF, 10 runs (41 to 59 atoms): 1,433 to 5,097 s each on 32 vCPUs (AMD EPYC, Intel Xeon).", "def2-TZVPD single points in PySCF, in three functionals in SMD water, 3 runs (41 atoms): 486 to 652 s each on 16 vCPUs (AMD EPYC).", "a search for forms with more bound waters by a learned potential (OrbMol-v2, with a cheap continuum), with single points by B3LYP-D4 in C-PCM water in PySCF (26 atoms): 105 s on 8 vCPUs (Intel Xeon)."]}